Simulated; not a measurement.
{"series": "Ions by the loss of NtBu from Nb(NtBu)(OH)ₙ, in the gas", "what_changes": "the number of OH ligands, n", "about": "These values are gathered from the members' own records, and the series may have further members that aren't given here. A pair of members is compared in the methods that have both. The methods disagree on it if two put it in opposite orders, each by more than any stated margin, and it's otherwise too close to tell if one is within that margin. Signs are counted likewise. A percentage is null where the mean size is within the margin. Agreement between methods doesn't show that they're right.", "quantities": [{"quantity": "the threshold at 0 K of dissociative attachment, with the electron on what is lost, in eV", "methods_and_checks": ["A threshold is the least energy that an electron has to bring for the parts at rest, with no barrier or resonance calculated, and a negative one means that the step gives out energy. Single points in PySCF, in a triple-zeta basis with diffuse functions (quadruple zeta for CCSD(T)), on ωB97X-D3(BJ) structures, with a shared spin–orbit shift and, unless the value is vertical, zero-point energy. A member may never have been made. Each ion has the lowest form that any start reached. Other isomers weren't searched for, and may lie lower. Thresholds of attachment aren't checked against measurements."], "members": [{"member": "e⁻ + Nb(NtBu) → Nb + NtBu⁻", "note": "ωB97M-V is 0.45 eV from CCSD(T) for this value, so the main value is unsure.", "ωB97M-V": 4.76, "PBE0-D3(BJ)": 4.89, "r²SCAN-D4": 4.8, "B2GP-PLYP-D3(BJ)": 5.35, "CCSD(T)": 5.21}, {"member": "e⁻ + Nb(NtBu)(OH) → Nb(OH) + NtBu⁻", "note": "ωB97M-V is 0.38 eV from CCSD(T) for this value, so the main value is unsure. The singlet of Nb(NtBu)(OH) lies too close to its triplet to be sure of its spin.", "ωB97M-V": 4.94, "PBE0-D3(BJ)": 4.94, "r²SCAN-D4": 4.89, "B2GP-PLYP-D3(BJ)": 5.47, "CCSD(T)": 5.32}, {"member": "e⁻ + Nb(NtBu)(OH)2 → Nb(OH)2 + NtBu⁻", "ωB97M-V": 4.81, "PBE0-D3(BJ)": 4.79, "r²SCAN-D4": 4.79, "B2GP-PLYP-D3(BJ)": 5.2}, {"member": "e⁻ + Nb(NtBu)(OH)3 → Nb(OH)3 + NtBu⁻", "note": "The methods disagree on the spin of Nb(OH)3: the triplet is lower in PBE0-D3(BJ) and r²SCAN-D4, by up to 0.15 eV. The relaxed Nb(OH)3 is taken as the singlet in every method. ωB97M-V lies 0.33 eV outside the other functionals' range for this value, so the main value is unsure. In smaller compounds of transition metals where it did so, CCSD(T) usually lay towards the others.", "ωB97M-V": 5.2, "PBE0-D3(BJ)": 5.53, "r²SCAN-D4": 5.58, "B2GP-PLYP-D3(BJ)": 5.76}], "agreement": {"margin": 0.05, "all methods": {"on_each_member's_sign": {"agree": 4, "disagree": 0}, "on_each_pair's_order": {"agree": 4, "disagree": 0, "too_close_to_tell": 2}}, "PBE0-D3(BJ) against ωB97M-V": {"on_each_member's_sign": {"agree": 4, "disagree": 0}, "on_each_pair's_order": {"agree": 4, "disagree": 0, "too_close_to_tell": 2}, "mean_difference": 0.11, "mean_absolute_difference_as_percent_of_the_mean_size": 2.4, "mean_absolute_difference_in_changes_between_members_as_percent_of_their_mean_size": 81.4}, "r²SCAN-D4 against ωB97M-V": {"on_each_member's_sign": {"agree": 4, "disagree": 0}, "on_each_pair's_order": {"agree": 5, "disagree": 0, "too_close_to_tell": 1}, "mean_difference": 0.0875, "mean_absolute_difference_as_percent_of_the_mean_size": 2.5, "mean_absolute_difference_in_changes_between_members_as_percent_of_their_mean_size": 93.1}, "B2GP-PLYP-D3(BJ) against ωB97M-V": {"on_each_member's_sign": {"agree": 4, "disagree": 0}, "on_each_pair's_order": {"agree": 5, "disagree": 0, "too_close_to_tell": 1}, "mean_difference": 0.517, "mean_absolute_difference_as_percent_of_the_mean_size": 10.5, "mean_absolute_difference_in_changes_between_members_as_percent_of_their_mean_size": 43.4}, "CCSD(T) against ωB97M-V": {"on_each_member's_sign": {"agree": 2, "disagree": 0}, "on_each_pair's_order": {"agree": 1, "disagree": 0}, "mean_difference": 0.415, "mean_absolute_difference_as_percent_of_the_mean_size": 8.6, "mean_absolute_difference_in_changes_between_members_as_percent_of_their_mean_size": 38.9}}}, {"quantity": "the threshold at 0 K of dissociative ionisation, in eV", "methods_and_checks": ["A threshold is the least energy that an electron has to bring for the parts at rest, with no barrier or resonance calculated, and a negative one means that the step gives out energy. Single points in PySCF, in a triple-zeta basis with diffuse functions (quadruple zeta for CCSD(T)), on ωB97X-D3(BJ) structures, with a shared spin–orbit shift and, unless the value is vertical, zero-point energy. A member may never have been made. Each ion has the lowest form that any start reached. Other isomers weren't searched for, and may lie lower. The check that follows covers only the members that are marked as within it. On 16 measured thresholds of dissociative ionisation (of halomethanes, three hydrides and three carbonyls), ωB97M-V is off by a mean of 0.25 eV (2.1%), which passes the limit of 3% that was set beforehand, as do its trends."], "members": [{"member": "e⁻ + Nb(NtBu) → Nb⁺ + NtBu + 2 e⁻", "note": "ωB97M-V is 0.67 eV from CCSD(T) for this value, so the main value is unsure. CCSD(T) is unsure, since its triples move it by 0.75 eV for this value. Its own record has more doubts.", "ωB97M-V": 11.63, "PBE0-D3(BJ)": 11.97, "r²SCAN-D4": 12.16, "B2GP-PLYP-D3(BJ)": 12.25, "CCSD(T)": 12.3}, {"member": "e⁻ + Nb(NtBu)(OH) → Nb(OH)⁺ + NtBu + 2 e⁻", "note": "ωB97M-V is 0.43 eV from CCSD(T) for this value, so the main value is unsure. The singlet of Nb(NtBu)(OH) lies too close to its triplet to be sure of its spin.", "ωB97M-V": 11.69, "PBE0-D3(BJ)": 11.75, "r²SCAN-D4": 11.83, "B2GP-PLYP-D3(BJ)": 12.14, "CCSD(T)": 12.12}, {"member": "e⁻ + Nb(NtBu)(OH)2 → Nb(OH)2⁺ + NtBu + 2 e⁻", "ωB97M-V": 11.99, "PBE0-D3(BJ)": 12.09, "r²SCAN-D4": 12.41, "B2GP-PLYP-D3(BJ)": 12.49}, {"member": "e⁻ + Nb(NtBu)(OH)3 → Nb(OH)3⁺ + NtBu + 2 e⁻", "ωB97M-V": 11.85, "PBE0-D3(BJ)": 11.85, "r²SCAN-D4": 11.86, "B2GP-PLYP-D3(BJ)": 12.24}], "agreement": {"margin": 0.05, "all methods": {"on_each_member's_sign": {"agree": 4, "disagree": 0}, "on_each_pair's_order": {"agree": 3, "disagree": 2, "too_close_to_tell": 1}}, "PBE0-D3(BJ) against ωB97M-V": {"on_each_member's_sign": {"agree": 4, "disagree": 0}, "on_each_pair's_order": {"agree": 4, "disagree": 2}, "mean_difference": 0.125, "mean_absolute_difference_as_percent_of_the_mean_size": 1.1, "mean_absolute_difference_in_changes_between_members_as_percent_of_their_mean_size": 85.5}, "r²SCAN-D4 against ωB97M-V": {"on_each_member's_sign": {"agree": 4, "disagree": 0}, "on_each_pair's_order": {"agree": 3, "disagree": 2, "too_close_to_tell": 1}, "mean_difference": 0.275, "mean_absolute_difference_as_percent_of_the_mean_size": 2.3, "mean_absolute_difference_in_changes_between_members_as_percent_of_their_mean_size": 148.4}, "B2GP-PLYP-D3(BJ) against ωB97M-V": {"on_each_member's_sign": {"agree": 4, "disagree": 0}, "on_each_pair's_order": {"agree": 4, "disagree": 1, "too_close_to_tell": 1}, "mean_difference": 0.49, "mean_absolute_difference_as_percent_of_the_mean_size": 4.2, "mean_absolute_difference_in_changes_between_members_as_percent_of_their_mean_size": 59.7}, "CCSD(T) against ωB97M-V": {"on_each_member's_sign": {"agree": 2, "disagree": 0}, "on_each_pair's_order": {"agree": 0, "disagree": 1}, "mean_difference": 0.55, "mean_absolute_difference_as_percent_of_the_mean_size": 4.7, "mean_absolute_difference_in_changes_between_members_as_percent_of_their_mean_size": 400.0}}}, {"quantity": "the threshold at 0 K of dissociative attachment, with the electron on what remains, in eV", "methods_and_checks": ["A threshold is the least energy that an electron has to bring for the parts at rest, with no barrier or resonance calculated, and a negative one means that the step gives out energy. Single points in PySCF, in a triple-zeta basis with diffuse functions (quadruple zeta for CCSD(T)), on ωB97X-D3(BJ) structures, with a shared spin–orbit shift and, unless the value is vertical, zero-point energy. A member may never have been made. Each ion has the lowest form that any start reached. Other isomers weren't searched for, and may lie lower. Thresholds of attachment aren't checked against measurements."], "members": [{"member": "e⁻ + Nb(NtBu) → Nb⁻ + NtBu", "note": "One determinant may give only part of the spin–orbit lowering of the free Nb⁻, so thresholds that produce it may be too high.", "ωB97M-V": 4.34, "PBE0-D3(BJ)": 4.6, "r²SCAN-D4": 4.61, "B2GP-PLYP-D3(BJ)": 4.91, "CCSD(T)": 4.68}, {"member": "e⁻ + Nb(NtBu)(OH) → Nb(OH)⁻ + NtBu", "note": "The singlet of Nb(NtBu)(OH) lies too close to its triplet to be sure of its spin.", "ωB97M-V": 4.48, "PBE0-D3(BJ)": 4.6, "r²SCAN-D4": 4.66, "B2GP-PLYP-D3(BJ)": 5.04, "CCSD(T)": 4.77}, {"member": "e⁻ + Nb(NtBu)(OH)2 → Nb(OH)2⁻ + NtBu", "note": "In the reference determinant of B2GP-PLYP-D3(BJ), Nb(OH)2⁻ is a mixture of spins (⟨S²⟩ is 2.42, against 2.00 for a pure triplet), which makes B2GP-PLYP-D3(BJ) less sure.", "ωB97M-V": 4.58, "PBE0-D3(BJ)": 4.73, "r²SCAN-D4": 4.87, "B2GP-PLYP-D3(BJ)": 5.1}, {"member": "e⁻ + Nb(NtBu)(OH)3 → Nb(OH)3⁻ + NtBu", "note": "In the reference determinant of B2GP-PLYP-D3(BJ), Nb(OH)3⁻ is a mixture of spins (⟨S²⟩ is 1.23, against 0.75 for a pure doublet), which makes B2GP-PLYP-D3(BJ) less sure.", "ωB97M-V": 5.2, "PBE0-D3(BJ)": 5.24, "r²SCAN-D4": 5.3, "B2GP-PLYP-D3(BJ)": 5.75}], "agreement": {"margin": 0.05, "all methods": {"on_each_member's_sign": {"agree": 4, "disagree": 0}, "on_each_pair's_order": {"agree": 5, "disagree": 0, "too_close_to_tell": 1}}, "PBE0-D3(BJ) against ωB97M-V": {"on_each_member's_sign": {"agree": 4, "disagree": 0}, "on_each_pair's_order": {"agree": 5, "disagree": 0, "too_close_to_tell": 1}, "mean_difference": 0.142, "mean_absolute_difference_as_percent_of_the_mean_size": 3.1, "mean_absolute_difference_in_changes_between_members_as_percent_of_their_mean_size": 25.7}, "r²SCAN-D4 against ωB97M-V": {"on_each_member's_sign": {"agree": 4, "disagree": 0}, "on_each_pair's_order": {"agree": 5, "disagree": 0, "too_close_to_tell": 1}, "mean_difference": 0.21, "mean_absolute_difference_as_percent_of_the_mean_size": 4.5, "mean_absolute_difference_in_changes_between_members_as_percent_of_their_mean_size": 24.6}, "B2GP-PLYP-D3(BJ) against ωB97M-V": {"on_each_member's_sign": {"agree": 4, "disagree": 0}, "on_each_pair's_order": {"agree": 6, "disagree": 0}, "mean_difference": 0.55, "mean_absolute_difference_as_percent_of_the_mean_size": 11.8, "mean_absolute_difference_in_changes_between_members_as_percent_of_their_mean_size": 6.0}, "CCSD(T) against ωB97M-V": {"on_each_member's_sign": {"agree": 2, "disagree": 0}, "on_each_pair's_order": {"agree": 1, "disagree": 0}, "mean_difference": 0.315, "mean_absolute_difference_as_percent_of_the_mean_size": 7.1, "mean_absolute_difference_in_changes_between_members_as_percent_of_their_mean_size": 35.7}}}]}